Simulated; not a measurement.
{"formula": "C6H9N15O4", "space_group": "P-1", "property": "effective masses", "method": {"name": "r²SCAN+rVV10 without spin–orbit coupling or phonons, as the bare bands' conductivity masses, averaged over each edge's carriers at 300 K", "program": "The DFT code and BoltzTraP2 26.3.1"}, "notes": ["A carrier's mass is the harmonic mean over directions.", "The distance to the next band is the least at one k-point, among the states within 0.1 eV of the edge.", "A density-of-states mass gives the effective density of states at 300 K, and can lie under the conductivity mass where a band isn't parabolic.", "Values are capped at 50 mₑ. A heavier mass is only rough, and the interpolation's noise can make it far too light.", "Coordinates of k are in the reciprocal axes of the conventional cell."], "caution": "Some of these results are doubtful; see the notes after them.", "values": {"electron_mass_mₑ": 25, "electron_masses_by_direction_mₑ": {"at 16° from the normal to the ac plane": 9.9, "at 16° from a": "over 50", "normal to the ab plane": "over 50"}, "electron_density_of_states_mass_mₑ": 14, "effective_density_of_conduction_states_at_300_K_per_cm3": 1.3e+21, "conduction_bottom_at": "near k = (0.26, −0.13, 0.41)", "distance_to_the_next_conduction_band_eV": 0.06, "hole_mass_mₑ": 6.3, "hole_masses_by_direction_mₑ": {"along a": 2.2, "normal to the ac plane": "over 50", "normal to the ab plane": "over 50"}, "hole_density_of_states_mass_mₑ": 7.1, "effective_density_of_valence_states_at_300_K_per_cm3": 4.7e+20, "valence_top_at": "zone-boundary point k = (0.5, 0.5, 0)", "distance_to_the_next_valence_band_eV": 0.27}, "structure": {"cell": {"a": 6.176, "b": 9.284, "c": 11.095, "alpha": 87.82, "beta": 81.42, "gamma": 82.85}, "sites": [["C", "2i", 0.0095, 0.2165, 0.0448], ["C", "2i", 0.1481, 0.262, 0.5931], ["C", "2i", 0.1718, 0.7716, 0.2589], ["C", "2i", 0.1764, 0.4089, 0.5711], ["C", "2i", 0.2595, 0.2008, 0.4839], ["C", "2i", 0.3262, 0.6653, 0.9096], ["H", "2i", 0.0923, 0.3722, 0.9081], ["H", "2i", 0.0987, 0.086, 0.707], ["H", "2i", 0.1864, 0.0281, 0.0965], ["H", "2i", 0.2242, 0.8279, 0.704], ["H", "2i", 0.3081, 0.5884, 0.3655], ["H", "2i", 0.3193, 0.14, 0.9813], ["H", "2i", 0.3714, 0.916, 0.7815], ["H", "2i", 0.3684, 0.4419, 0.1092], ["H", "2i", 0.4224, 0.3234, 0.2311], ["O", "2i", 0.0163, 0.505, 0.7528], ["O", "2i", 0.169, 0.6467, 0.6127], ["O", "2i", 0.2286, 0.9643, 0.5312], ["O", "2i", 0.3595, 0.0211, 0.3451], ["N", "2i", 0.0185, 0.6664, 0.0261], ["N", "2i", 0.0423, 0.1923, 0.6919], ["N", "2i", 0.1168, 0.5271, 0.65], ["N", "2i", 0.1842, 0.1191, 0.0413], ["N", "2i", 0.1844, 0.7848, 0.8791], ["N", "2i", 0.2197, 0.8831, 0.7824], ["N", "2i", 0.2277, 0.5902, -0.0006], ["N", "2i", 0.2697, 0.8437, 0.165], ["N", "2i", 0.2846, 0.0544, 0.451], ["N", "2i", 0.2886, 0.4292, 0.458], ["N", "2i", 0.3213, 0.6699, 0.2973], ["N", "2i", 0.3382, 0.3028, 0.405], ["N", "2i", 0.4636, 0.3562, 0.1424], ["N", "2i", 0.481, 0.7844, 0.1489], ["N", "2i", 0.4842, 0.3204, 0.7742]], "relaxed_in": "r²SCAN+rVV10", "starting_structure": "a measured one from the Crystallography Open Database"}, "ground_state": {"method": "r²SCAN+rVV10", "program": "dft", "energy_above_hull_meV_per_atom": 409, "magnetic_order": "none"}, "notes_on_the_results": {"notes": ["Electrons, whose edge lies at a point near k = (0.26, −0.13, 0.41): 9.90 mₑ at 16° from the normal to the ac plane, 67 at 16° from a and 540 normal to the ab plane, with a harmonic mean of 25.5. Their density-of-states mass, with all bands and valleys, is 14.0 mₑ. At the edge's own wavevector, the next band lies 0.15 eV higher. Among the states within 0.1 eV of the edge, that vertical distance falls to about 0.06 eV.", "Holes, whose edge lies at the zone-boundary point k = (0.5, 0.5, 0): 2.18 mₑ along a, 60 normal to the ac plane and 3100 normal to the ab plane, with a harmonic mean of 6.32. Their density-of-states mass, with all bands and valleys, is 7.06 mₑ. At the edge's own wavevector, the next band lies 0.38 eV lower. Among the states within 0.1 eV of the edge, that vertical distance falls to about 0.27 eV.", "HSE06 puts the conduction bottom at zone-boundary point k = (0.5, 0, 0.5), so the electrons' masses may differ from these.", "The gap of these bands, 1.34 eV, is well under HSE06's with spin–orbit coupling, 2.30, so their edges may be other states than the real ones, or have other shapes.", "The remaining notes are on the crystal's structure and ground state.", "In our tests on crystals of molecules, so narrow a gap in r²SCAN+rVV10 was typically 25 to 40% narrower than HSE06's, which may itself be too narrow."], "on_the_method": {"known_error": "We have no test on crystals of molecules or on bands as narrow as its electrons' and holes', whose masses depend strongly on the functional, and whose real carriers often hop as small polarons."}}, "run_times": {"this_property": ["r²SCAN+rVV10 single point with band energies, 5 runs (68 atoms, 16 k-points): from 13 s (bands at 1 k-point) to 3.2 min (bands at 320 k-points) on 16 vCPUs (Intel Xeon), summing to 8.8 min.", "BoltzTraP2, band interpolation and Boltzmann transport (68 atoms, 6 bands, 268 irreducible k-points): 3 s on 4 vCPUs (Intel Xeon).", "Together these used 2.3 vCPU-hours."]}}